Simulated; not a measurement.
{"formula": "RbNaAgBi", "space_group": "P2_1/m", "property": "spin–orbit splittings at the band edges", "method": {"name": "r²SCAN with spin–orbit coupling", "program": "dft", "known_error": "In our tests on 11 semiconductors with no atom heavier than tellurium, r²SCAN's split-off energies were typically 5% under the measured ones (in Carrier and Wei, arXiv:cond-mat/0403409), while its gaps are usually too narrow, and its spin splittings have had only one test against measurement (Sakano et al., arXiv:1205.3005)."}, "notes": ["The bands, and so the gap, were made self-consistent with spin–orbit coupling, with no atom moved.", "The crystal has an inversion, which with time reversal keeps every level twofold, so no band's spins are split.", "Coordinates of k are in the reciprocal axes of the conventional cell.", "The remaining notes are on the crystal's structure and ground state.", "With spin–orbit coupling a gap in r²SCAN+rVV10 is usually too narrow, so it needn't be nearer the real one than the gap without."], "caution": "The crystal's structure or ground state is in some doubt; see the notes after the results.", "values": {"r²SCAN_gap_without_the_coupling_eV": 0.97, "r²SCAN_gap_with_the_coupling_eV": 0.63, "valence_top_at": "zone-boundary point k = (0, 0, 0.5)", "conduction_bottom_at": "near k = (0.02, 0, 0.04)", "valence_spin_splitting_meV": 0, "valence_spin_splitting_coefficient_α_eV_Å": 0, "conduction_spin_splitting_meV": 0, "conduction_spin_splitting_coefficient_α_eV_Å": 0}, "structure": {"cell": {"a": 5.982, "b": 5.886, "c": 7.592, "beta": 105.35}, "sites": [["Rb", "2e", 0.4233, 0.25, 0.8205], ["Na", "2e", 0.8034, 0.25, 0.5082], ["Ag", "2a", 0, 0, 0], ["Bi", "2e", 0.2261, 0.25, 0.3055]], "relaxed_in": "r²SCAN+rVV10", "starting_structure": "a calculated one from the Open Quantum Materials Database"}, "ground_state": {"method": "r²SCAN+rVV10", "program": "dft", "energy_above_hull_meV_per_atom": 13, "magnetic_order": "none"}, "notes_on_the_results": {"notes": ["Without the coupling, neither edge is a threefold level that lies clear of the other bands, so no split-off energy is given.", "The remaining notes are on the crystal's structure and ground state.", "At its size, the gap in r²SCAN+rVV10 is typically 20 to 40% too narrow, by our tests, and can be under half the real one."]}, "run_times": {"this_property": ["r²SCAN single point, 2 runs (8 atoms): 4 s (36 k-points) and 10 s (160 k-points) on 4 vCPUs (AMD EPYC).", "r²SCAN single point with band energies (8 atoms, 90 k-points, bands at 171 k-points): 13 s on 16 vCPUs (Intel Xeon).", "r²SCAN single point with band energies, 2 runs (8 atoms, 90 k-points): 18 s (bands at 23 k-points) and 20 s (bands at 22 k-points) on 4 vCPUs (Intel Xeon).", "r²SCAN+SOC single point with band energies (8 atoms, 60 k-points, with a search for the band edges over many further k-points): 5 s on 16 vCPUs (AMD EPYC).", "Together these used 8.3 vCPU-minutes."]}}